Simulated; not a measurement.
{"formula": "Ba3Si2As4", "space_group": "C2/c", "property": "point defect", "of": {"defect": "Te on As's site", "site": ["As", "8f", 0.2394, 0.4276, 0.2545]}, "method": {"name": "DD-RSH-CAM supercell at one k-point, with the atoms held where r²SCAN+rVV10 left them after a search in PBEsol, and corrected for its size", "program": "VASP 6.6.1, with our DFT code for the band gap and the permittivities, and pydefect 0.10.1 for the correction", "known_error": "Seventeen donors' levels were 0.19 eV from measured ones on average, but the six deeper than 0.1 eV were 0.4 off and the worst 1.7."}, "notes": ["Only the nearest neighbours are listed, so longer bonds may be left out.", "A shallow level's depth isn't the hybrid's own, since the model takes its mass and permittivity from the study in r²SCAN."], "caution": "Some of these results are doubtful; see the notes after them.", "structure": {"cell": {"a": 9.566, "b": 17.481, "c": 7.718, "beta": 122.58}, "sites": [["Ba", "4e", 0, 0.0565, 0.25], ["Ba", "4e", 0, 0.5659, 0.25], ["Ba", "4e", 0, 0.8097, 0.25], ["Si", "8f", 0.148, 0.3186, 0.3435], ["As", "8f", 0.2394, 0.4276, 0.2545], ["As", "8f", 0.2455, 0.198, 0.2945]], "relaxed_in": "r²SCAN+rVV10", "starting_structure": "a measured one from the Crystallography Open Database"}, "values": {"host_band_gap_eV": 1.42, "stable_charges": [1, 0], "transition_levels": [{"charges": "+1/0", "above_valence_band_eV": 1.41, "below_conduction_band_eV": 0.02, "kind": "shallow donor"}]}, "ground_state": {"method": "r²SCAN+rVV10", "program": "our DFT code", "energy_above_hull_meV_per_atom": 0, "magnetic_order": "none"}, "notes_on_the_results": {"notes": ["Charges from +1 to −1 were calculated, in a supercell of 54 atoms whose images lie 10.9 Å apart. There, at one mean-value k-point, away from Γ, VASP relaxed ten defect structures with PBEsol, and then, with r²SCAN+rVV10, the best at each charge that the defect held. A relaxation stops, often at its first step in the second functional, once it is predicted to gain under 4 meV more in the first or 8 meV in the second, and that gain is counted. One that runs out of steps may have up to 50 meV left. The size correction (after Kumagai and Oba) uses a static permittivity of 16 to 21 by axis. Of two sites it is on the one that is lowest at a charge of +1, by 0.27 eV in PBEsol. Its other charges were started only there, and on another site its levels may differ.", "VASP then ran DD-RSH-CAM on two of the defect's structures and on the perfect cell, with the atoms held. Those are the states that were stable in r²SCAN or might become so, and the hybrid hasn't tested any other charge. The valence-band top is the perfect cell's highest level, moved by r²SCAN's step from its k-point to the true top, and the gap of 1.4 eV is DD-RSH-CAM's by our DFT code. DD-RSH-CAM's share of exact exchange falls from 100% at short range to 12% at long range, which is the inverse of the crystal's electronic permittivity, and is half way between at 0.4 Å.", "As the Fermi level rises through the gap, the defect's charge goes from +1 to 0. (+1/0) is shallow: no deeper state of its electron was found, and a hydrogen-like model with a calculated band mass of 0.4 free-electron masses binds it by roughly 0.017 eV. No negative state was found to be stable in the gap.", "Counting from the valence-band top, the study from r²SCAN+rVV10's energies, in HSE06's gap of 1.3 eV, has (+1/0) shallow, about 0.017 eV from the conduction-band bottom by a hydrogen-like model.", "At a charge of +1, it has 1 Si at 2.61 Å, where As had 1 Si at 2.35 Å.", "In DD-RSH-CAM some of the charge is in a band at a charge of 0, so that state is left out.", "At a charge of −1 the extra electrons spread widely from each of the search's usual starting structures that settled in PBEsol, whose conduction band lies too low. So three distorted starting structures were relaxed again at a k-point where that band lies 0.11 eV higher. None gave a settled structure with those electrons localised in the gap. A DX centre isn't ruled out.", "These further numbers aren't settled. A state at a charge of 0 isn't counted, since some of the charge is in a band. If it is counted, then by DD-RSH-CAM's own states, at +1 and 0, (+1/0) lies 0.14 eV inside the conduction band. The energy of so spread an electron depends on the cell. At its one k-point, the perfect crystal's lowest empty level lies 0.47 eV above the conduction-band bottom, and the electron gains up to 0.18 eV by exchange with itself.", "The remaining notes are on the crystal's structure and ground state.", "At its size, the gap in r²SCAN+rVV10 is typically 20 to 40% too narrow, by our tests, and can be under half the real one."]}, "run_times": {"this_property": ["Our DFT code, r²SCAN DFPT permittivity and Born charges with their ground state (18 atoms, 48 k-points, further k-points of its own for the field's response): 7 s on one H100 GPU.", "Our DFT code, RPA@r²SCAN dielectric matrix at one q-point with its ground state (18 atoms, 1 k-point, 2,269 empty bands, 100 eV screening cutoff): 38 s on 16 vCPUs (AMD EPYC).", "Our DFT code, DD-RSH-CAM single point (18 atoms, 36 k-points): 5.0 min on 32 vCPUs (AMD EPYC).", "Our DFT code, DD-RSH-CAM's screened stand-in single point with band energies (18 atoms, 36 k-points, bands at 4 k-points): 3.6 min on 32 vCPUs (AMD EPYC).", "Our DFT code, r²SCAN single point (18 atoms, 3×3×3 k-mesh): 14 s on 4 vCPUs (AMD EPYC).", "Our DFT code, r²SCAN single point (18 atoms, 80 k-points): 10 s on 16 vCPUs (AMD EPYC).", "Our DFT code, r²SCAN single point with band energies, 4 runs (18 atoms, 3×3×3 k-mesh): from 8 s (bands at 15 k-points) to 19 s (bands at 71 k-points) on 16 vCPUs (AMD EPYC), summing to 46 s.", "Our DFT code, r²SCAN single point with band energies (18 atoms, 36 k-points, bands at 4 k-points): 11 s on 4 vCPUs (AMD EPYC 9R45).", "Our DFT code, HSE06 single point with band energies (18 atoms, 36 k-points, bands at 4 k-points): 2.5 min on 32 vCPUs (AMD EPYC).", "Our DFT code, r²SCAN DFPT Γ-point phonons, permittivity and Born charges with their ground state (18 atoms, 48 k-points, further k-points of its own for the field's response): 9 s on one H100 GPU.", "pydefect, finite-size charge corrections, 10 runs: 2 s each on 4 vCPUs (AMD EPYC), summing to 20 s.", "Its runs, timed or not, include those on the perfect crystal, and the semilocal search for the defect's structures."]}}